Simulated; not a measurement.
{"formula": "Rb2KAgF5", "space_group": "C2/m", "property": "effective masses", "method": {"name": "r²SCAN without spin–orbit coupling or phonons, as the bare bands' conductivity masses, averaged over each edge's carriers at 300 K", "program": "The DFT code and BoltzTraP2 26.3.1", "known_error": "We have no test on magnets or on bands as narrow as its holes', whose masses depend strongly on the functional, and whose real carriers often hop as small polarons."}, "notes": ["A carrier's mass is the harmonic mean over directions.", "The distance to the next band is the least at one k-point, among the states within 0.1 eV of the edge.", "The moments are held in their order, which a real crystal may have lost at 300 K. Another order, even of nearly the same energy, can halve or double a heavy mass.", "Values are capped at 50 mₑ. A heavier mass is only rough, and the interpolation's noise can make it far too light.", "The remaining notes are on the crystal's structure and ground state.", "r²SCAN can choose the wrong magnetic order, or give one to a crystal that really has none."], "caution": "Some of these results are doubtful; see the notes after them.", "values": {"electron_mass_mₑ": 0.8, "electron_masses_by_direction_mₑ": {"along c": 0.27, "normal to the bc plane": "over 50", "along b": "over 50"}, "electron_density_of_states_mass_mₑ": 6.6, "effective_density_of_conduction_states_at_300_K_per_cm3": 4.2e+20, "distance_to_the_next_conduction_band_of_its_spin_eV": 4.76, "hole_mass_mₑ": "over 50", "hole_masses_by_direction_mₑ": {"at 7° from a": "over 50", "along b": "over 50", "at 7° from the normal to the ab plane": "over 50"}, "hole_density_of_states_mass_mₑ": 27, "effective_density_of_valence_states_at_300_K_per_cm3": 3.5e+21, "distance_to_the_next_valence_band_of_its_spin_eV": 0.22}, "structure": {"cell": {"a": 7.048, "b": 13.3, "c": 4.104, "beta": 115.29}, "sites": [["Rb", "4g", 0, 0.2854, 0], ["K", "2c", 0, 0, 0.5], ["Ag", "2d", 0, 0.5, 0.5], ["F", "2b", 0, 0.5, 0], ["F", "8j", 0.2496, 0.1234, 0.3255]], "relaxed_in": "r²SCAN", "starting_structure": "a calculated one from the Alexandria database"}, "ground_state": {"method": "r²SCAN", "program": "dft", "energy_above_hull_meV_per_atom": 67, "magnetic_order": "antiferromagnetic"}, "notes_on_the_results": {"notes": ["Electrons: 0.27 mₑ along c, 190 normal to the bc plane and 2800 along b, with a harmonic mean of 0.80. Their density-of-states mass, with all bands and valleys, is 6.55 mₑ. At the edge's own wavevector, the next band of its spin lies 5.55 eV higher. Among the states within 0.1 eV of the edge, that vertical distance falls to about 4.76 eV.", "Holes: 150 mₑ at 7° from a, 340 along b and 1300 at 7° from the normal to the ab plane, with a harmonic mean of 290. Their density-of-states mass, with all bands and valleys, is 27.0 mₑ. At the edge's own wavevector, the next band of its spin lies 0.23 eV lower. Among the states within 0.1 eV of the edge, that vertical distance falls to about 0.22 eV.", "The gap of these bands, 0.19 eV, is well under HSE06's, 1.95, so a light band's mass is probably too light.", "The magnetic cell is twice as large as the crystal's primitive cell. That folds the bands, so the next band can be the same one, brought from another wavevector.", "The remaining notes are on the crystal's structure and ground state.", "The crystal's relaxation began in space group Immm with 9 atoms in the primitive cell, and didn't keep that symmetry.", "Against the structure on which the magnetic orders were first compared, the lowest one's relaxation strains the crystal by up to 8.8% and shifts atoms by up to 0.31 Å.", "Without a U, the gap in r²SCAN of a compound with moments on an open d shell can be several times too narrow."]}, "run_times": {"this_property": ["r²SCAN single point with band energies, 7 runs (18 atoms, 120 k-points, spin-polarised): from 18 s (bands at 1 k-point) to 72 s (bands at 320 k-points) on 16 vCPUs (Intel Xeon), summing to 6.3 min.", "BoltzTraP2, band interpolation and Boltzmann transport (18 atoms, 6 bands, 685 irreducible k-points): 21 s on 4 vCPUs (AMD EPYC).", "Together these used 1.7 vCPU-hours."]}}